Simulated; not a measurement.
{"formula": "MgNiO2", "space_group": "I4_1/amd", "property": "lattice thermal conductivity", "of": {"temperature_K": 600}, "method": {"name": "the phonons' Boltzmann equation with three-phonon, four-phonon and isotope scattering but none by spins, and wave-like tunnelling between branches, on forces from r²SCAN+U", "program": "The DFT code, phono3py 4.13 and FourPhonon 1.3, with our own scripts for the force constants", "known_error": "In our test of r²SCAN near 300 K on 44 crystals that are bonded in three dimensions, it lay typically 13% above single crystals' measured values and 50% above polycrystals', and one in ten was off by a factor of 2. None of those was a metal or a magnet, or held hydrogen."}, "notes": ["The crystal is taken as perfectly ordered, and any mixing of its elements on one kind of site, as in a solid solution, would usually lower the conductivity, and greatly if their masses differ widely.", "The conductivity is a mean over directions, for the perfect lattice as it is at 0 K, whether or not that survives to this temperature.", "The force constants were fitted to the forces in 48 randomly displaced supercells, with Born charges found by perturbation theory with PBEsol+U, on the crystal as relaxed in that, with a U of 6.2 eV on Ni.", "The strongest bonds set the cubic forces' share, which says little of a loosely held atom.", "The carriers' medians are weighted by the heat that each mode carries, and that of the free path needn't be the product of the other two. These medians follow whichever modes still carry the heat, so more scattering can raise them.", "Branches are counted from the lowest at each wavevector.", "The phonons' mesh has 1,210 wavevectors, and a listed mode's share of the heat is that of all its equivalent wavevectors together. The modes nearest Γ also stand for the longer waves that the mesh misses, so their shares, and those of the lowest frequencies, depend on the mesh.", "Tunnelling between branches is in the conductivity, and is left out of the shares of the heat and of the medians.", "The grains' walls are taken to scatter every phonon. The values by axis within one grain have the bulk crystal's tunnelling.", "The heat capacity and the diffusivity too are the vibrations' alone.", "Wavevectors q are in the reciprocal axes of the conventional cell.", "The remaining notes are on the crystal's structure and ground state.", "In our tests on oxides of divalent Mn or Ni, the gap in r²SCAN with a U was mostly too narrow, by up to 1.8 eV.", "r²SCAN+U can choose the wrong magnetic order, or give one to a crystal that really has none."], "values": {"conductivity_W_per_m_K": 16, "conductivity_by_axis_W_per_m_K": {"a": 16, "b": 16, "c": 16}, "isotopically_pure_conductivity_W_per_m_K": 16, "conductivity_in_100_nm_grains_W_per_m_K": 7.7, "conductivity_by_axis_within_one_100_nm_grain_W_per_m_K": {"a": 7.8, "b": 7.8, "c": 7.4}, "frequency_below_which_heat_is_carried_in_100_nm_grains_cm-1": {"50%": 131, "90%": 370}, "percent_of_heat_by_the_lowest_three_branches_in_100_nm_grains": 74, "lattice_thermal_diffusivity_mm2_per_s": 3.8, "isochoric_heat_capacity_MJ_per_m3_K": 4.21, "heat_carriers": {"median_free_path_nm": 150, "median_speed_km_per_s": 4.7, "median_lifetime_ps": 32, "percent_of_heat_capacity_that_carries_half_the_heat": 0.22}, "frequency_below_which_heat_is_carried_cm-1": {"50%": 79, "90%": 261}, "percent_of_heat_by_frequency_cm-1": {"0 to 50": 31, "50 to 100": 28, "100 to 150": 22, "150 to 200": 6, "200 to 250": 2, "250 to 300": 3, "300 to 350": 2, "350 to 400": 2, "over 400": 4}, "percent_of_heat_by_branch": {"1": 32, "2": 43, "3": 12, "4": 1, "5": 1, "6": 1, "7 to 24": 11}, "modes_that_carry_the_most_heat": [{"branch": 2, "at": "q = (1/11, 0, 0)", "equivalent_wavevectors": 4, "frequency_cm-1": 35, "speed_km_per_s": 4.8, "lifetime_ps": 240, "percent_of_heat": 11.5}, {"branch": 1, "at": "q = (1/11, 0, 0)", "equivalent_wavevectors": 4, "frequency_cm-1": 35, "speed_km_per_s": 4.8, "lifetime_ps": 170, "percent_of_heat": 8.3}, {"branch": 2, "at": "q = (1/11, 0, 1/5)", "equivalent_wavevectors": 8, "frequency_cm-1": 52, "speed_km_per_s": 4.8, "lifetime_ps": 84, "percent_of_heat": 7.5}, {"branch": 2, "at": "q = (0, 0, 1/5)", "equivalent_wavevectors": 2, "frequency_cm-1": 38, "speed_km_per_s": 4.7, "lifetime_ps": 150, "percent_of_heat": 4.1}, {"branch": 1, "at": "q = (0, 0, 1/5)", "equivalent_wavevectors": 2, "frequency_cm-1": 38, "speed_km_per_s": 4.7, "lifetime_ps": 150, "percent_of_heat": 4.1}, {"branch": 1, "at": "q = (1/11, 1/11, 0)", "equivalent_wavevectors": 4, "frequency_cm-1": 49, "speed_km_per_s": 4.8, "lifetime_ps": 80, "percent_of_heat": 3.4}, {"branch": 2, "at": "q = (2/11, 0, 1/5)", "equivalent_wavevectors": 8, "frequency_cm-1": 79, "speed_km_per_s": 4.6, "lifetime_ps": 46, "percent_of_heat": 2.9}, {"branch": 3, "at": "q = (1/11, 1/11, 1/5)", "equivalent_wavevectors": 8, "frequency_cm-1": 104, "speed_km_per_s": 7.7, "lifetime_ps": 14, "percent_of_heat": 2.7}], "heat_capacity_weighted_anharmonic_linewidth_percent_of_frequency": 2.6, "cubic_forces_at_classical_thermal_displacements_percent_of_harmonic": 21, "four_phonon_percent_of_heat_carrying_phonons_scattering": 12, "tunnelling_percent_of_conductivity": 4}, "structure": {"origin_choice": 2, "cell": {"a": 4.191, "c": 8.371}, "sites": [["Mg", "4a", 0, 0.75, 0.125], ["Ni", "4b", 0, 0.25, 0.375], ["O", "8e", 0, 0.25, 0.1244]], "relaxed_in": "r²SCAN+U (U = 2.4 eV on Ni)", "starting_structure": "a calculated one from the Alexandria database"}, "ground_state": {"method": "r²SCAN+U", "program": "dft", "energy_above_hull_meV_per_atom": 0, "magnetic_order": "antiferromagnetic"}, "notes_on_the_results": {"notes": ["The forces are those of the antiferromagnetic state that was calculated, at 0 K. Its spins then have less symmetry than the crystal, so the fit averages the force constants over their domains, and misses the harmonic forces by 1.0%. Heat that the spins carry is left out, and so is their scattering of phonons. That scattering would lower the lattice's part, above all where the spins are disordered. In our test at 300 K, MnF₂, MnO and MnTe, and NiO and Fe₂O₃ with a U, came out at 0.7 to 1.4 times their measured conductivities, but Cr₂O₃ at 3.4 times.", "The conductivity would be 14% higher without four-phonon scattering, and unchanged in the relaxation-time approximation.", "Our own correction for the longest sound waves, which phono3py's mesh samples poorly, gives 18% of the conductivity.", "Tunnelling isn't calculated again for the mean values without four-phonon scattering, with one isotope of each element and in grains, but is held at 0.65 W/(m K).", "By the fitted force constants, the lowest optical mode at Γ is 207 cm⁻¹, moving the atoms mostly perpendicular to c, with 85% of its kinetic energy on Ni; and the lowest mode of the waves that double the cell, at the zone-boundary point q = (0, 0, 1), is 157 cm⁻¹, moving the atoms mostly perpendicular to c, with 76% of its kinetic energy on Ni and 16% on O.", "A separate calculation of its harmonic spectrum, by frozen waves, found no imaginary mode at its own wavevectors."]}, "run_times": {"this_property": ["Drawing of randomly displaced supercells: 2 s on 4 vCPUs (AMD EPYC).", "r²SCAN+U single point, 50 runs (spin-polarised): from 11 s (64 atoms, 4 k-points) to 49 s (80 atoms, 12 k-points) on 16 vCPUs (AMD EPYC), summing to 21 min.", "r²SCAN+U single point, 2 runs (48 atoms, 4 k-points, spin-polarised): 32 to 33 s each on 4 vCPUs (AMD EPYC).", "PBEsol+U single point (16 atoms, 60 k-points, spin-polarised): 12 s on 4 vCPUs (AMD EPYC).", "PBEsol+U single point (16 atoms, 280 k-points, spin-polarised): 14 s on 16 vCPUs (AMD EPYC).", "PBEsol+U relaxation (16 atoms, 60 k-points, spin-polarised, 4 steps): 10 s on 16 vCPUs (AMD EPYC).", "PBEsol+U single point with band energies, 3 runs (16 atoms, 280 k-points, spin-polarised): from 9 s (bands at 10 k-points) to 17 s (bands at 122 k-points) on 16 vCPUs (AMD EPYC), summing to 42 s.", "PBEsol+U DFPT permittivity and Born charges with their ground state (16 atoms, 60 k-points, 960-point k-mesh for the field's response in a reduced basis, spin-polarised): 5.3 min on 32 vCPUs (AMD EPYC).", "phono3py and FourPhonon, phonon Boltzmann transport with three-phonon scattering and randomly sampled four-phonon processes, after a fit of force constants to given forces (8 atoms, 1,210 three-phonon q-points): 2.8 min on 16 vCPUs (AMD EPYC).", "Together these used 9.5 vCPU-hours."]}}